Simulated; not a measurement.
{"step": "Ru(C2H5)Cp(CO)2* → Ru(CH3CH)Cp(CO)2* + H*", "covered_by": "(Cp)*, 2 in the cell, or 1.3 a nm²", "abbreviations": {"Cp": "cyclopentadienyl, C5H5"}, "face": "Ru(0001)", "about": "Part of a network of reactions for the thermal atomic layer deposition of Ru on itself. The slab was cut from the crystal at rev-vdW-DF2's lattice (a = 2.711, c = 4.276 Å), and is 6.4 Å thick, with its lowest 50% of atoms held. In rev-vdW-DF2's tests of this slab with Cl, CO and an adatom, a finer k-mesh than the energies' moved an energy of adsorption by up to 0.01 eV (0.5%), a wider cell (where the site was the same) by 0.01 eV (0.6%), and more held layers by 0.07 eV (3.3%), where the percentages are of those energies' mean size.", "method": "Plane-wave PAW DFT in our DFT code. rev-vdW-DF2 made the structures and vibrations, from starts that learned potentials proposed, and r²SCAN+rVV10, optB88-vdW and RPBE are single points on those structures. optB88-vdW is close kin to rev-vdW-DF2, so their agreement shows little. RPBE has no dispersion, so it binds large fragments too weakly, to the slab and to each other. A star marks what is adsorbed. Energies are electronic, with no zero-point energy unless they say so. PET-MAD ran with D3 dispersion. The slab is Ru100, with its lowest 50 atoms held, in a cell of 1.59 nm² by 25 Å, with a dipole correction. Its k-mesh is 2×2 shifted for structures and 3×3 shifted for energies, which are extrapolated from a Gaussian smearing of 0.2 eV. Each energy had a search for lower electronic states. rev-vdW-DF2's also tested for a magnet, and the other methods have spin only where it found one. In a bond or a structure the slab's atoms are marked (s) and the layer's (l), and z is from the slab's highest atom under the layer alone. Atoms count as bonded within 1.22 times the sum of their covalent radii plus 0.1 Å, and hollows of different stacking aren't told apart. Wavenumbers are with the slab held still, so by the reduced mass the stretch of a bond to one of its atoms is too low, by up to about half where that atom is much the lighter. The layer is held still too, so the stretch of a heavy atom's bond to one of its light atoms can be several times too low. The layer's copies are spectators, and whatever the equation names is added to them. Every structure has that same count, which stay whole on the slab but are arranged anew, and its energy is taken against the layer alone, as its own search arranged it, which needn't be the lowest way. What is added can squeeze the spectators into the rest of a small cell, which can cost more than on a wide face at this coverage. Only a metal atom that is added, bare or in a complex, may bond to spectators, and not if one of its ligands is their like. Any other bond to one counts as another species, and so as another step. Whether such a layer would form, or last at a process's temperature, isn't tested here. Each reactant and product is at its lowest found, in a cell of its own with the whole layer. But Ru(C2H5)Cp(CO)2* was sought by landing the free molecule, so a lower form may lie behind a barrier. A path may pass through such a form, and the values still count from the given one.", "the_layer_alone_in_rev-vdW-DF2": {"copies_by_their_bonds": {"C to 1 Ru (×5)": 2}}, "search": "The learned potential PET-MAD began 18 scans and 40 guesses with the bonds half made, tried tops in 64 further arrangements of the spectators, and refined the lowest. DFT tried 3 of its lowest paths, and a lower one may exist. Moves between sites, of the spectators too, are taken to be faster than the step.", "known_errors": ["Against 15 barriers of small molecules on Ru, Rh, Ir and NiAl, derived from measurements (three are those of functionals that match molecular beams, one of them RPBE), the mean absolute error was 0.41 eV (46% of the mean size) in rev-vdW-DF2, 0.50 (55%) in r²SCAN+rVV10, 0.35 (39%) in optB88-vdW and 0.16 (18%) in RPBE. On average rev-vdW-DF2 put the 7 from the gas 0.56 eV (77%) too low, the 5 splittings on the surface 0.29 eV (31%) too low and the 3 recombinations 0.28 eV (22%) too high. In rev-vdW-DF2, 29 differences between them of over 0.2 eV (0.87 on average) were 58% off, and 86% had the right sign. So rev-vdW-DF2 missed our pass mark (0.2 eV and 25%, with differences under 50% off and 85% right in sign). RPBE met it. Trends between faces are barely tested. No measured case had a halogen, a precursor or a large ligand, or was on Mo or a silicide.", "In all 26 whole reactions that were checked against tabulated enthalpies (of metal halides, carbonyls and RuO₄), all four methods put the way from the gaseous precursor to the film too far uphill, by a mean 1.6 to 1.9 eV a molecule (47% to 57% of the mean size). Their spread doesn't show this error, and how it's shared among the steps is unknown.", "That check is of clean faces. Among spectators only two values were checked, water's binding among O on Ru and CO's barrier to burning among O on Rh (with 0.44 of a layer, against the measured 0.5), and the mean absolute error was 0.18 eV (20% of the mean size) in rev-vdW-DF2, 0.33 (37%) in r²SCAN+rVV10, 0.18 (21%) in optB88-vdW and 0.27 (30%) in RPBE. These are too few for a pass.", "A lower arrangement may exist. A fragment that is no step's reactant has seldom had such a start.", "Of 161 random states and tops on covered faces, a search twice as long from another seed found one lower by over 0.1 eV for 29 (18%), by 1.12 eV at most, and only a higher one for 25. It found one for 1 of the 2 that had none.", "In 14 random cases with no spin in the narrower cells, VASP's r²SCAN+rVV10 gave the saddles' heights over their two ends within 0.008 eV of this program's on average (1.0% of their mean size), and 0.04 eV at worst."], "outcome": "The top is a saddle that was converged on DFT's forces, with a negative curvature along its mode. DFT relaxations from its two sides gave the structures before and after it. Those could stop at 0.05 eV/Å, so either may be a shelf and no true minimum.", "top_above_the_reactants_eV": {"covered": {"rev-vdW-DF2": 0.28, "r²SCAN+rVV10": 0.26, "optB88-vdW": 0.41}, "clean": {"rev-vdW-DF2": 0.29, "r²SCAN+rVV10": 0.25, "optB88-vdW": 0.35, "RPBE": 0.46}}, "top_above_the_free_molecule_eV": {"covered": {"rev-vdW-DF2": -2.46, "r²SCAN+rVV10": -2.97, "optB88-vdW": -2.29, "RPBE": 0.3, "range": "3.27 eV, 163% of their mean size (0.68 eV without RPBE)", "signs": "differ, but only by RPBE's"}, "clean": {"rev-vdW-DF2": -2.53, "r²SCAN+rVV10": -3.06, "optB88-vdW": -2.29, "RPBE": 0.12}}, "rise_of_the_top_from_the_clean_face_eV": {"rev-vdW-DF2": 0.07, "r²SCAN+rVV10": 0.09, "optB88-vdW": 0.0, "RPBE": 0.18, "range": "0.18 eV, of values near zero (0.09 eV without RPBE)", "signs": "too near zero to tell"}, "entrance": "PET-MAD pressed the molecule through the layer onto the slab and lifted it off in several ways, and DFT relaxed only the highest point of the lowest one or two, with the height of its centre held and springs that keep its bonds from stretching far, which can raise it. A point whose layer then moved by over 0.8 Å is passed over, so the easiest way in may be lower. It lay 3.2 Å from the slab, and at -0.36 eV against the free molecule in rev-vdW-DF2. So no clear barrier over the gas was seen, but the potential may hide one further in. The layer moved by up to 0.4 Å in that relaxation, so a point further in may lie higher.", "rates": {"about": "By transition-state theory, at kT/h over the highest in free energy of the top and the two sides, with no tunnelling, diffusion or count of equivalent paths. Where two fragments meet, a constant is per site, and is to be multiplied by both coverages. The adsorbate's atoms vibrate harmonically on a rigid slab, with imaginary modes and those under 50 cm⁻¹ raised to that, which understates the entropy of what is loosely bound. They leave out the layer's own vibrations and the entropy of its arrangements. The products apart have no energy here, so no rise to them is counted.", "°C": [200, 300, 400], "forward": {"rev-vdW-DF2_zero_point_change_to_the_top_eV": -0.16, "rev-vdW-DF2_prefactor_over_the_top_at_300_°C_per_s": "3.1e+12", "log10_rate_constant_per_s": {"rev-vdW-DF2": [11.1, 11.4, 11.6], "r²SCAN+rVV10": [11.3, 11.6, 11.8], "optB88-vdW": [9.8, 10.3, 10.7], "RPBE": [8.8, 9.5, 10.0], "range": [2.5, 2.1, 1.8], "range_without_RPBE": [1.5, 1.3, 1.1]}}, "from_the_gas": {"about": "Of an ideal gas that is trapped at every collision, and then either leaves or takes this step, on 15 sites a nm². It assumes a free way to where the path begins, which may be a ready hole in the layer, so the real chance may be orders of magnitude lower.", "collisions_per_site_and_s_at_10_Pa": [5100.0, 4600.0, 4300.0], "log10_chance_per_collision_if_the_way_in_is_free": {"rev-vdW-DF2": [0.0, 0.0, 0.0], "r²SCAN+rVV10": [0.0, 0.0, 0.0], "optB88-vdW": [0.0, 0.0, 0.0], "RPBE": [-8.2, -7.9, -7.6], "range": [8.2, 7.9, 7.6], "range_without_RPBE": [0.0, 0.0, 0.0]}}}, "in_rev-vdW-DF2": {"apart": {"Ru(C2H5)Cp(CO)2*": "Ru to 3 Ru; C to 2 Ru; O to 1 Ru (×2); C to 1 Ru", "H*": "H to 3 Ru"}, "along_the_path": {"before": {"eV_against_the_top_on_the_structures_mesh": -0.23, "parting_C2–H3_Å": 1.1, "bonded": "Ru to 3 Ru; C to 3 Ru; O to 1 Ru; C to 1 Ru"}, "top": {"eV_against_the_top_on_the_structures_mesh": 0.0, "parting_C2–H3_Å": 1.46, "bonded": "Ru to 3 Ru; C to 1 Ru (×2); H to 1 Ru; C to 3 Ru; O to 1 Ru"}, "after": {"eV_against_the_top_on_the_structures_mesh": -0.42, "parting_C2–H3_Å": 2.31, "bonded": "Ru to 3 Ru; C to 1 Ru (×2); H to 3 Ru; C to 3 Ru; O to 1 Ru"}}, "at_the_top": {"bonds_to_the_slab_Å": {"Ru1–Ru(s)": [2.68, 2.8, 2.86], "C2–Ru(s)": [2.21], "H3–Ru(s)": [1.73], "C19–Ru(s)": [2.03, 2.14, 2.16], "O20–Ru(s)": [2.2], "C21–Ru(s)": [1.93]}, "own_bonds_Å": {"Ru1–C2": 2.16, "C2–C5": 1.52, "Ru1–C9": 2.22, "Ru1–C11": 2.27, "C9–C11": 1.43, "Ru1–C13": 2.3, "C11–C13": 1.42, "Ru1–C15": 2.29, "C13–C15": 1.43, "Ru1–C17": 2.24, "C9–C17": 1.44, "C15–C17": 1.42, "Ru1–C19": 2.17, "C19–O20": 1.27, "Ru1–C21": 2.08, "C21–O22": 1.23}, "bader_charge_e": -1.04, "bader_charges_e": {"Ru1": 0.66, "C2": -0.26, "C5": 0.03, "C9": -0.1, "C11": -0.08, "C13": -0.08, "C15": -0.1, "C17": -0.1, "C19": 0.29, "O20": -1.07, "C21": 0.57, "O22": -1.14}, "work_function_eV": {"the_layer_alone": 4.33, "with_it": 3.77}, "wavenumbers_cm-1": "740i 48 52 71 78 113 130 143 158 183 193 218 241 279 293 305 318 335 339 349 375 399 417 494 511 517 557 568 580 796 809 814 815 834 894 901 942 984 987 999 1032 1041 1045 1074 1106 1242 1244 1316 1335 1343 1347 1395 1402 1408 1413 1524 1591 2878 2929 2950 2956 3117 3132 3139 3151 3157", "to_the_nearest_spectators_Å": ["O22–H(l) 2.44", "O22–H(l) 2.54"], "structure_Å": "Ru1 0.00 0.00 2.33; C2 0.31 -2.14 2.42; H3 0.03 -3.16 1.41; H4 -0.54 -2.51 3.01; C5 1.62 -2.62 3.00; H6 1.73 -2.25 4.03; H7 2.50 -2.27 2.43; H8 1.68 -3.73 3.03; C9 0.73 0.52 4.36; H10 1.69 0.17 4.72; C11 -0.54 -0.12 4.54; H12 -0.72 -1.07 5.03; C13 -1.53 0.69 3.90; H14 -2.58 0.44 3.80; C15 -0.89 1.85 3.36; H16 -1.38 2.65 2.81; C17 0.50 1.74 3.64; H18 1.26 2.46 3.33; C19 -1.72 -0.91 1.38; O20 -2.64 -1.47 2.06; C21 1.97 0.24 1.70; O22 3.06 0.33 2.25; Ru(s) 1.16 0.52 -0.03; Ru(s) -0.15 -1.88 0.27; Ru(s) -1.57 0.58 0.01; Ru(s) -2.95 -1.88 -0.08; H(l) 5.19 -0.85 2.54; H(l) 4.97 1.98 2.53"}}, "run_times": ["a search for a fragment's layers with the learned potential PET-MAD (180 atoms): 3,117 s on 16 vCPUs (AMD EPYC).", "anneals by molecular dynamics, and relaxations with a learned potential, and not DFT (120 atoms): 111 s on one shared H100.", "relaxations with a learned potential, and not DFT (120 atoms): 2 s on one shared H100.", "rev-vdW-DF2 relaxation of a slab in our DFT code, 4 runs (120 atoms): 376 to 642 s each on 16 vCPUs (AMD EPYC).", "rev-vdW-DF2 single point on a slab in our DFT code, with a search for lower electronic states, 3 runs (120 to 142 atoms): 58 to 990 s each on 16 vCPUs (AMD EPYC).", "a search for a fragment's poses with the learned potential PET-MAD (122 atoms): 853 s on 16 vCPUs (AMD EPYC).", "a search for a step's saddles with the learned potential PET-MAD, 2 runs (122 to 142 atoms): 902 to 1,693 s each on 16 vCPUs (AMD EPYC, Intel Xeon).", "a search for a fragment's poses among spectators with the learned potential PET-MAD (142 atoms): 1,769 s on 16 vCPUs (AMD EPYC).", "rev-vdW-DF2 search for a saddle and its ends in our DFT code, with the learned potential PET-MAD choosing the steps (142 atoms): 2,539 s on 16 vCPUs (AMD EPYC).", "r²SCAN+rVV10 single point on a slab in our DFT code, with a search for lower electronic states, 2 runs (120 to 142 atoms): 296 to 817 s each on 16 vCPUs (AMD EPYC, Intel Xeon).", "optB88-vdW single point on a slab in our DFT code, with a search for lower electronic states, 2 runs (120 to 142 atoms): 95 to 120 s each on 16 vCPUs (AMD EPYC).", "RPBE single point on a slab in our DFT code, with a search for lower electronic states, 2 runs (120 to 142 atoms): 100 to 277 s each on 16 vCPUs (AMD EPYC, Intel Xeon).", "rev-vdW-DF2 force constants of an adsorbate by finite differences in our DFT code, 4 runs (142 atoms): 1,569 to 3,528 s each on 16 vCPUs (AMD EPYC, Intel Xeon)."]}